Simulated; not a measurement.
{"formula": "CeSi", "space_group": "Pnma", "property": "a calculation that gave no result", "of": "relaxed structure and ground state", "method": {"name": "r²SCAN-L", "program": "VASP 6.6.1", "in_general": "The crystal is relaxed with density functional theory in VASP, a plane-wave PAW code, using r²SCAN-L, a meta-GGA functional that takes the density's Laplacian in place of the orbitals' kinetic energy, with spin. DFT starts from a learned potential's guess (PET-MAD or PET-OMat) where that lies near the starting structure, and from the starting structure too where the guess goes far. A few collinear magnetic orders are tried wherever a moment survives, and the relaxation keeps the starting symmetry unless such an order lowers it. All this is at 0 K, for perfectly ordered crystals, without zero-point energy, spin–orbit coupling, a Hubbard U or long-range dispersion forces. VASP gives the energies, forces and stresses, and our own optimiser moves the atoms and the cell, with the stress corrected for the finite cutoff. With moments it converges badly in VASP at these settings. In our tests on 16 small magnets a tenth of its runs failed, and only four crystals had a result after four or more hours on 16 CPUs. Four elements that it doesn't take here converged in it to energies that seem too low by over 0.1 eV per atom, and a compound could do the same."}, "notes": ["Its times may leave out other runs that it had begun."], "structure": {"relaxed_in": null, "starting_structure": "a measured one from the Crystallography Open Database", "before_relaxation": {"space_group": "Pnma", "cell": {"a": 8.3, "b": 3.955, "c": 5.952}, "sites": [["Ce", "4c", 0.1794, 0.25, 0.113], ["Si", "4c", 0.0336, 0.25, 0.6205]]}}, "notes_on_the_results": {"notes": ["The electrons did not reach self-consistency."]}, "run_times": {"this_calculation": ["VASP, r²SCAN-L single point (8 atoms, 36 k-points, spin-polarised, light settings): 4.4 min on 4 vCPUs (AMD EPYC).", "The learned potential PET-OMat, finite-difference Hessian to precondition DFT's relaxation (8 atoms): 9 s on 4 vCPUs (AMD EPYC).", "VASP, r²SCAN-L relaxation, with its SCF unconverged, 2 runs (8 atoms, 108 k-points, spin-polarised): 40 to 54 min each on 16 vCPUs (AMD EPYC).", "VASP, check of an input that wasn't run, unfinished: 2 s on 16 vCPUs (Intel Xeon).", "Together these used 25 vCPU-hours."]}}